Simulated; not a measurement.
{"formula": "Cs3CrF6", "space_group": "C2/m", "property": "orbital make-up of the electronic states", "method": {"name": "r²SCAN+U (U = 1 eV on Cr), with Löwdin's projections of the states", "program": "our DFT code", "known_error": "In our tests on eleven compounds of Cr to Ni, VASP's U, which acts on other orbitals than our DFT code's, gave the d states 1 to 9 points more of the valence edge, in one made the lowest empty state another band's, and moved the d states' centre up by up to 0.4 eV and the anion's p down by up to 0.6 in the five where those were compared, while another choice of orbitals often changes a share by 10 to 60% of itself."}, "notes": ["Our DFT code projects the states on free atoms' orbitals, made orthogonal by Löwdin's method, and our own script averages over energy, so counts and shares are approximate.", "A shell's centre is the mean energy of the middle 80% of its filled states, over all its element's atoms, and its marks are the means around their 10% and 90% points. Its count includes its share of the bonds, so a formally empty shell has one too.", "What a shell has below the lowest energy that is counted, as in the 2s bands of N, O and F, is left out, so its count can be short.", "Energies are from the valence-band top, and states are counted down to −12 eV, or −17 for Cs 5p. A shell may have gaps between its marks, so its centre is a mean and needn't be a level. Weight in a distant band can pull a mark far out, and the centre too.", "The U lowers the filled states of the shell that it acts on and raises the empty ones, so these figures depend on its size.", "The shares of the highest filled and the lowest empty state are means over any states that are degenerate with them. Those within 0.3 eV can differ, since a flatter band nearby can outweigh that state.", "The rest of the states lies in shells that aren't named, such as most elements' outer s, or in no orbital, as between the atoms. Most metals' empty p shells aren't projected on, so their neighbours' counts and shares take in part of that weight.", "The empty d shell of Cs isn't projected on, so the other atoms' shares take in part of that weight.", "These states are calculated without spin–orbit coupling, which would split Cs 5p.", "The remaining notes are on the crystal's structure and ground state.", "In our tests on five chlorides and bromides, the gap in r²SCAN with a U was up to 1.5 eV too narrow. We have tested no fluoride, whose gap may be several eV too narrow.", "r²SCAN+U can choose the wrong magnetic order, or give one to a crystal that really has none."], "caution": "The crystal's structure or ground state is in some doubt; see the notes after the results.", "values": {"filled_shells": {"Cs 5p": {"electrons_per_atom": 5.9, "centre_eV": -7.02, "lower_mark_eV": -7.5, "upper_mark_eV": -5.8}, "Cr 3d": {"electrons_per_atom": 3.9, "centre_eV": -1.89, "lower_mark_eV": -4.4, "upper_mark_eV": 0.0}, "F 2p": {"electrons_per_atom": 5.7, "centre_eV": -3.27, "lower_mark_eV": -4.6, "upper_mark_eV": -2.4}}, "shares_within_0.3_eV_of_the_valence_band_top_percent": {"Cr 3d": 69, "F 2p": 26, "the rest": 4}, "shares_within_0.3_eV_of_the_conduction_band_bottom_percent": {"Cr 3d": 73, "F 2p": 19, "the rest": 8}, "shares_of_the_highest_filled_state_percent": {"Cr 3d": 69, "F 2p": 27, "the rest": 4}, "shares_of_the_lowest_empty_state_percent": {"Cr 3d": 74, "F 2p": 18, "the rest": 9}, "other_spins_edge_below_the_valence_band_top_eV": 2.23, "other_spins_edge_above_the_conduction_band_bottom_eV": 0.75, "top_and_bottom_have_opposite_spins": false}, "structure": {"cell": {"a": 11.384, "b": 6.527, "c": 6.792, "beta": 124.42}, "sites": [["Cs", "2a", 0, 0, 0], ["Cs", "4i", 0.2438, 0, 0.7393], ["Cr", "2d", 0, 0.5, 0.5], ["F", "4i", 0.302, 0, 0.2398], ["F", "8j", 0.0368, 0.2919, 0.3411]], "relaxed_in": "r²SCAN+U (U = 1 eV on Cr)", "starting_structure": "a calculated one from the Open Quantum Materials Database"}, "ground_state": {"method": "r²SCAN+U", "program": "our DFT code", "energy_above_hull_meV_per_atom": 0, "magnetic_order": "ferromagnetic", "kind_of_order_is_decided_in_this_method": false}, "notes_on_the_results": {"notes": ["The highest energy at which Cs 5p holds most of the states is −6.55 eV, and the next band begins 1.70 eV above that.", "The remaining notes are on the crystal's structure and ground state.", "The crystal's relaxation began in space group P-1 with 10 atoms in the primitive cell, and ended within 0.03 Å of the higher symmetry of space group C2/m.", "The magnetic order is undecided, since the lowest states are too close to rank with confidence.", "The gap depends on the order: in r²SCAN+U and on the same k-points, another state, with opposed spins and no net moment, has a gap that is 0.10 eV wider."]}, "run_times": {"this_property": ["Our DFT code, r²SCAN+U single point with density of states (10 atoms, 150 k-points, 1,200-point k-mesh for the density of states, spin-polarised): 77 s on 16 vCPUs (AMD EPYC)."]}}